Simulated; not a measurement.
{"formula": "Rb2LiVS4", "space_group": "Fddd", "property": "dielectric response", "method": {"name": "r²SCAN perturbation theory for the field, and r²SCAN+rVV10 finite displacements for the vibrations, at 0 K", "program": "dft", "known_error": "In our tests against measurements, in r²SCAN, electronic permittivities under 5, in transition metals' compounds, were typically 10% off (4 crystals), and static ones under 20 were 4% off (85, mostly measured at room temperature)."}, "notes": ["The indices and the reflectance, at normal incidence, hold well below the gap and above the vibrations, and the polarisability is by Clausius and Mossotti's relation. A single permittivity is a mean over directions, and the single index and the reflectance follow from the mean electronic permittivity. The principal indices are listed lowest first, and the birefringence is their spread.", "Tensors have x along a and y in the plane of a and b, and a Born tensor is that of the atom at its site's listed position, with a row for each direction of the field.", "The listed frequencies are harmonic, at Γ and transverse, with each degenerate set given once. Stability away from Γ wasn't calculated.", "The remaining notes are on the crystal's structure and ground state.", "The gap in r²SCAN+rVV10 is typically 20 to 30% too narrow, by our tests."], "caution": "Some of these results are doubtful; see the notes after them.", "values": {"static_permittivity": 6.47, "electronic_permittivity": 3.76, "ionic_permittivity": 2.71, "refractive_index": 1.94, "principal_refractive_indices": [1.876, 1.923, 2.013], "birefringence": 0.137, "reflectance_below_the_gap": 0.102, "electronic_polarisability_Å3_per_formula_unit": 24.8, "static_permittivity_tensor": [[7.22, 0, 0], [0, 6.71, 0], [0, 0, 5.47]], "electronic_permittivity_tensor": [[4.05, 0, 0], [0, 3.7, 0], [0, 0, 3.52]], "born_charges_e": [{"site": "Rb", "mean": 1.25, "tensor": [[1.11, 0.05, 0], [0.08, 1.34, 0], [0, 0, 1.29]]}, {"site": "Li", "mean": 0.69, "tensor": [[1.59, 0, 0], [0, 0.25, 0], [0, 0, 0.24]]}, {"site": "V", "mean": 2.21, "tensor": [[2.81, 0, 0], [0, 2.09, 0], [0, 0, 1.72]]}, {"site": "S", "mean": -1.35, "tensor": [[-1.66, 0.79, -0.65], [0.64, -1.25, 0.67], [-0.51, 0.58, -1.13]]}], "infrared_active_frequencies_cm-1": [54, 54, 86, 89, 95, 100, 107, 128, 195, 197, 239, 322, 342, 437, 498, 502, 524], "permittivity_that_each_adds": [0.26, 0.19, 0.04, 0.38, 0.7, 0.46, 0.11, 0.01, 0.0, 0.0, 0.0, 0.0, 0.0, 0.38, 0.11, 0.08, 0.0], "other_optical_frequencies_cm-1": [12, 38, 41, 48, 75, 81, 87, 91, 95, 96, 98, 105, 130, 181, 182, 197, 202, 231, 231, 242, 322, 342, 418, 419, 440, 505, 519, 526], "highest_polar_longitudinal_frequency_cm-1": 524}, "structure": {"origin_choice": 2, "cell": {"a": 5.786, "b": 13.011, "c": 23.057}, "sites": [["Rb", "16g", 0.125, 0.125, 0.4463], ["Li", "8a", 0.125, 0.125, 0.125], ["V", "8b", 0.125, 0.125, 0.625], ["S", "32h", 0.0923, 0.28, 0.9283]], "relaxed_in": "r²SCAN+rVV10", "starting_structure": "a measured one from the Crystallography Open Database"}, "ground_state": {"method": "r²SCAN+rVV10", "program": "dft", "energy_above_hull_meV_per_atom": 0, "magnetic_order": "none"}, "notes_on_the_results": {"notes": ["Of the 2.71 that the ions add to the mean permittivity, 0.70 comes from the vibration at 95 cm⁻¹ (kinetic energy 55% Rb, 33% S and 13% V), 0.46 from that at 100 cm⁻¹ (42% Rb, 41% S and 10% V) and 0.38 from that at 437 cm⁻¹ (48% Li, 30% S and 22% V). The lowest vibration that adds 0.1 or more is at 54 cm⁻¹ (85% Rb and 11% S), and adds 0.26. The polar vibrations' mean frequency, weighted by what each adds and taken over inverse squares, is 89 cm⁻¹.", "The lowest optical vibration's kinetic energy is 78% Rb and 22% S, and the highest one's 45% Li, 35% V and 20% S.", "The lowest frequency is too near zero to tell whether the crystal would distort, since for such a vibration a real one under 20 cm⁻¹ can't be told from an imaginary one.", "The structure's symmetry forbids piezoelectricity."]}, "run_times": {"this_property": ["r²SCAN+rVV10 finite-difference Γ-point phonons with their ground state (16 atoms, 40 k-points): 65 s on 16 vCPUs (AMD EPYC).", "r²SCAN DFPT permittivity and Born charges with their ground state (16 atoms, 40 k-points, further k-points of its own for the field's response): 22 s on 16 vCPUs (AMD EPYC).", "Together these used 23 vCPU-minutes."]}}